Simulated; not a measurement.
{"formula": "Mo3Cr13", "space_group": "Amm2", "property": "magnetic ground state among collinear orders", "method": {"name": "r²SCAN", "program": "dft", "known_error": "On metals of V to Ni other than oxides and halides in our tests, it told rightly whether a magnet has a net moment or is an antiferromagnet in 82 of 96, made strong magnets' net moments 14% too large on average, and gave moments to 13 of 22 that have no magnetic order. Its competing phases and elements may have used any of our builds. Put on one zero, their energies agreed within 0.13 meV per atom in nine of ten, but about one magnetic run in fifty ended in another state."}, "notes": ["The moments are spins alone, and a site's is that within a sphere whose radius is about 0.4 of its atom's shortest bond.", "A label such as Mo1 counts that element's sites, in the structure's order.", "The polarisation is averaged over about 0.1 eV.", "Moments that are too large can reverse the polarisation's sign, as they do in iron.", "r²SCAN puts the magnetic metals Cr, Fe and Co too low in energy beside many of their compounds, so one that has been made can seem unstable, most of all where that element is among its competing phases.", "In our tests r²SCAN made most magnetic metals' net moments too large, a few by over half. A weak moment can be several times too large, and even a large one may not be real."], "caution": "Some of these results are doubtful; see the notes after them.", "structure": {"cell": {"a": 6.009, "b": 8.471, "c": 8.476}, "sites": [["Mo", "2a", 0, 0, 0], ["Mo", "4c", 0.2507, 0, 0.2517], ["Cr", "2a", 0, 0, 0.5018], ["Cr", "2b", 0.5, 0, -0.0009], ["Cr", "2b", 0.5, 0, 0.5027], ["Cr", "4c", 0.2513, 0, 0.7495], ["Cr", "4d", 0, 0.2486, 0.7506], ["Cr", "4e", 0.5, 0.249, 0.7509], ["Cr", "8f", 0.2512, 0.249, 0.5011]], "relaxed_in": "r²SCAN", "starting_structure": "a calculated one from the Alexandria database"}, "values": {"magnetic_order": "ferrimagnetic", "kind_of_order_is_decided_in_this_method": true, "net_moment_μB_per_formula_unit": 0.14, "magnetisation_T": 0.007, "site_moments_μB": {"Mo1": 0.9, "Mo2": -1.02, "Cr1": 2.27, "Cr2": 2.39, "Cr3": 2.29, "Cr4": -2.4, "Cr5": 2.38, "Cr6": 2.27, "Cr7": -2.48}, "spin_polarisation_at_fermi_level_percent": 2, "list_of_orders": [{"order": "the ground state's order (spins opposed in all of the Cr3–Cr4 pairs at 2.57 Å and all of the Cr4–Cr6 pairs at 2.58 Å)", "energy_meV_per_magnetic_atom": -370}, {"order": "spins opposed in all of the Cr3–Cr4 pairs at 2.57 Å and half of the Cr4–Cr6 pairs at 2.58 Å (0.3 μB on Mo and 1.6 to 2.2 μB on Cr)", "energy_meV_per_magnetic_atom": -86}, {"order": "no moments", "energy_meV_per_magnetic_atom": 0}]}, "ground_state": {"method": "r²SCAN", "program": "dft", "energy_above_hull_meV_per_atom": 85}, "notes_on_the_results": {"notes": ["By their coarse meshes of k-points, the list's energies can be several meV off.", "Spins are opposed in all of the Cr3–Cr4 pairs at 2.57 Å and in all of the Cr4–Cr6 pairs at 2.58 Å.", "This is the lowest state found from 86 collinear starts. The list's distances and energies, per Cr, are from rougher runs with fewer k-points, on one structure close to the final one. With the two compared states relaxed and with the full k-points, this state lies 247 meV per Cr below the state without moments."]}}